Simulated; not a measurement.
{"formula": "C12H11N5O6S", "space_group": "P-1", "property": "effective masses", "method": {"name": "r²SCAN+rVV10 without spin–orbit coupling or phonons, as the bare bands' conductivity masses, averaged over each edge's carriers at 300 K", "program": "The DFT code and BoltzTraP2 26.3.1"}, "notes": ["A carrier's mass is the harmonic mean over directions.", "The distance to the next band is the least at one k-point, among the states within 0.1 eV of the edge.", "A density-of-states mass gives the effective density of states at 300 K, and can lie under the conductivity mass where a band isn't parabolic.", "Values are capped at 50 mₑ. A heavier mass is only rough, and the interpolation's noise can make it far too light.", "Coordinates of k are in the reciprocal axes of the conventional cell.", "The remaining notes are on the crystal's structure and ground state.", "In a crystal of molecules, the gap in r²SCAN+rVV10 was typically 35 to 45% narrower than by G₀W₀ in our tests."], "caution": "Some of these results are doubtful; see the notes after them.", "values": {"electron_mass_mₑ": 7.3, "electron_masses_by_direction_mₑ": {"at 14° from b": 3.3, "at 16° from the normal to the bc plane": 9.7, "normal to the ab plane": "over 50"}, "electron_density_of_states_mass_mₑ": 6.6, "effective_density_of_conduction_states_at_300_K_per_cm3": 4.2e+20, "conduction_bottom_at": "zone-boundary point k = (0.5, 0.5, 0)", "distance_to_the_next_conduction_band_eV": 0.04, "hole_mass_mₑ": 8.4, "hole_masses_by_direction_mₑ": {"at 12° from the normal to the ac plane": 3.4, "at 7° from a": 19, "normal to the ab plane": "over 50"}, "hole_density_of_states_mass_mₑ": 8.5, "effective_density_of_valence_states_at_300_K_per_cm3": 6.2e+20, "valence_top_at": "zone-boundary point k = (0, 0.5, 0)", "distance_to_the_next_valence_band_eV": 0.1}, "structure": {"cell": {"a": 5.336, "b": 11.292, "c": 11.731, "alpha": 79.46, "beta": 79.95, "gamma": 77.11}, "sites": [["C", "2i", -0.0076, 0.4403, 0.1624], ["C", "2i", 0.0508, 0.6364, 0.4266], ["C", "2i", 0.0626, 0.1807, 0.4333], ["C", "2i", 0.1348, 0.7171, 0.5909], ["C", "2i", 0.1446, 0.2619, 0.5957], ["C", "2i", 0.1886, 0.6268, 0.5191], ["C", "2i", 0.1991, 0.1697, 0.5264], ["C", "2i", 0.2877, -0.0066, 0.864], ["C", "2i", 0.3179, 0.1733, 0.9342], ["C", "2i", 0.3208, 0.3457, 0.0078], ["C", "2i", 0.3503, 0.7139, 0.1331], ["C", "2i", 0.4537, 0.8133, 0.1418], ["H", "2i", 0.0561, 0.7235, 0.8735], ["H", "2i", 0.0956, 0.5642, 0.3728], ["H", "2i", 0.1655, 0.9257, 0.8915], ["H", "2i", 0.2565, 0.2554, 0.6662], ["H", "2i", 0.1718, 0.6961, 0.187], ["H", "2i", 0.2675, 0.0361, 0.7739], ["H", "2i", 0.3087, 0.5046, 0.0723], ["H", "2i", 0.3376, 0.5471, 0.5387], ["H", "2i", 0.3518, 0.0901, 0.5412], ["H", "2i", 0.3595, 0.8768, 0.2022], ["H", "2i", 0.4902, 0.9515, 0.8706], ["O", "2i", 0.0728, 0.475, 0.7807], ["O", "2i", 0.1051, 0.1053, 0.2594], ["O", "2i", 0.1914, 0.0827, 0.9423], ["O", "2i", 0.2557, 0.9819, 0.4062], ["O", "2i", 0.41, 0.8008, 0.7164], ["O", "2i", 0.4645, 0.4146, 0.3191], ["N", "2i", 0.1454, 0.6532, 0.8257], ["N", "2i", 0.1449, 0.0826, 0.3613], ["N", "2i", 0.2059, 0.2526, 0.0084], ["N", "2i", 0.2113, 0.4322, 0.0803], ["N", "2i", 0.4584, 0.6339, 0.0594], ["S", "2i", 0.3364, 0.6897, 0.7037]], "relaxed_in": "r²SCAN+rVV10", "starting_structure": "a measured one from the Crystallography Open Database"}, "ground_state": {"method": "r²SCAN+rVV10", "program": "dft", "energy_above_hull_meV_per_atom": 326, "magnetic_order": "none"}, "notes_on_the_results": {"notes": ["Electrons, whose edge lies at the zone-boundary point k = (0.5, 0.5, 0): 3.28 mₑ at 14° from b, 9.74 at 16° from the normal to the bc plane and 2200 normal to the ab plane, with a harmonic mean of 7.35. Their density-of-states mass, with all bands and valleys, is 6.57 mₑ. At the edge's own wavevector, the next band lies 0.16 eV higher. Among the states within 0.1 eV of the edge, that vertical distance falls to about 0.04 eV.", "Holes, whose edge lies at the zone-boundary point k = (0, 0.5, 0): 3.35 mₑ at 12° from the normal to the ac plane, 19.0 at 7° from a and 140 normal to the ab plane, with a harmonic mean of 8.37. Their density-of-states mass, with all bands and valleys, is 8.50 mₑ. At the edge's own wavevector, the next band lies 0.41 eV lower. Among the states within 0.1 eV of the edge, that vertical distance falls to about 0.10 eV.", "HSE06 puts the conduction bottom at zone-boundary point k = (0.5, 0.5, 0.5), so the electrons' masses may differ from these.", "The remaining notes are on the crystal's structure and ground state.", "Its volume ends 7% smaller than in the measured structure from which it began. The calculation leaves out thermal and zero-point expansion."], "on_the_method": {"known_error": "We have no test on crystals of molecules or on bands as narrow as its electrons' and holes', whose masses depend strongly on the functional, and whose real carriers often hop as small polarons."}}, "run_times": {"this_property": ["r²SCAN+rVV10 single point with band energies, 6 runs (70 atoms, 16 k-points): from 10 s (bands at 1 k-point) to 1.9 min (bands at 320 k-points) on 16 vCPUs (Intel Xeon), summing to 6.6 min.", "BoltzTraP2, band interpolation and Boltzmann transport (70 atoms, 4 bands, 345 irreducible k-points): 4 s on 4 vCPUs (Intel Xeon).", "Together these used 1.8 vCPU-hours."]}}